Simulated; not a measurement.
{"formula": "YZnAl4", "space_group": "Cmcm", "property": "orbital make-up of the electronic states", "method": {"name": "r²SCAN, with Löwdin's projections of the states", "program": "our DFT code", "known_error": "In our tests on 61 crystals, our DFT code and VASP agreed within 0.05 eV on a centre and 1 point on a share nine times in ten, but another choice of orbitals often changes a share by 10 to 60% of itself, and typically moves a centre by 0.1 eV, or by 0.3 for an early metal's d and 0.7 for a metal's p."}, "notes": ["Our DFT code projects the states on free atoms' orbitals, made orthogonal by Löwdin's method, and our own script averages over energy, so counts and shares are approximate.", "A shell's centre is the mean energy of the middle 80% of its filled states, over all its element's atoms, and its marks are the means around their 10% and 90% points. Its count includes its share of the bonds, so a formally empty shell has one too.", "In our tests against measurement (in arXiv:1505.05245 and arXiv:2007.11150), r²SCAN put the d states of Zn and Cd 1.6 to 3.2 eV too high.", "Energies are from the Fermi level, and states are counted down to −17 eV. A shell may have gaps between its marks, so its centre is a mean and needn't be a level. Weight in a distant band can pull a mark far out, and the centre too.", "Densities of states are of both spins, and are converged to about 5%, except beside narrow peaks and in dips. Those at the Fermi level are averaged over about 0.1 eV, so beside a steep edge they take in its tail.", "The rest of the states lies in shells that aren't named, such as most elements' outer s, or in no orbital, as between the atoms. Most metals' empty p shells aren't projected on, so their neighbours' counts and shares take in part of that weight.", "The d shell of Y is wide enough to take in part of the neighbours' states, so its weight in the filled states and at the Fermi level can be too high."], "values": {"filled_shells": {"Y 4d": {"electrons_per_atom": 2.4, "centre_eV": -2.53, "lower_mark_eV": -6.2, "upper_mark_eV": -0.4}, "Zn 3d": {"electrons_per_atom": 9.9, "centre_eV": -8.46, "lower_mark_eV": -8.6, "upper_mark_eV": -8.2}, "Al 3p": {"electrons_per_atom": 2.3, "centre_eV": -3.86, "lower_mark_eV": -8.2, "upper_mark_eV": -1.0}}, "states_at_the_fermi_level_per_eV_per_atom": 0.37, "mean_states_per_eV_per_atom_in_ranges_from_the_fermi_level": {"−1.5 to 0 eV": 0.32, "−0.3 to 0 eV": 0.38, "0 to 0.3 eV": 0.35, "0 to 1.5 eV": 0.46}, "shares_at_the_fermi_level_percent": {"Al 3p": 41, "Y 4d": 30, "Zn 3d": 1, "the rest": 29}, "states_at_the_fermi_level_per_eV_per_atom_of_its_element": {"Y 4d": 0.66, "Zn 3d": 0.017, "Al 3p": 0.23}}, "structure": {"cell": {"a": 4.024, "b": 15.875, "c": 6.862}, "sites": [["Y", "4c", 0, 0.3873, 0.25], ["Zn", "4c", 0, 0.7403, 0.25], ["Al", "4a", 0, 0, 0], ["Al", "4c", 0, 0.5768, 0.25], ["Al", "8f", 0, 0.1749, 0.0604]], "relaxed_in": "r²SCAN", "starting_structure": "a calculated one from the Alexandria database"}, "ground_state": {"method": "r²SCAN", "program": "our DFT code", "energy_above_hull_meV_per_atom": 95, "magnetic_order": "none"}, "notes_on_the_results": {"notes": ["Within 1.5 eV of the Fermi level the density of states, per eV and atom and averaged over about 0.1 eV, is highest (0.56) at +1.10 eV. Within 1.5 eV of the Fermi level it is lowest (0.24) at −0.90 eV."]}, "run_times": {"this_property": ["Our DFT code, r²SCAN single point with density of states (12 atoms, 405 k-points, 2,890-point k-mesh for the density of states): 34 s on 16 vCPUs (AMD EPYC)."]}}